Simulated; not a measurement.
{"formula": "YNb2Ge2", "space_group": "I4/mmm", "property": "optical response and colour of a metal", "method": {"name": "r²SCAN", "program": "dft", "known_error": "In our tests on 21 metals, its reflectance near 633 nm missed the measured one by 4 percentage points in the median, but by 19 to 28 in copper, TiN and AuAl₂, and in an earlier test by 38 in VN."}, "notes": ["The spectrum is that of independent particles, without local fields or spin–orbit coupling. The free electrons' damping isn't calculated, but taken as 0.1 eV. The transitions between bands are smeared by 0.1 eV, and their lifetimes, which would smooth peaks and dips, are left out.", "A reflectance is a flat surface's at normal incidence, and the colour is that of its mirror reflection in daylight. They and ε are means over polarisations. The film is free-standing and has that mean ε, and the sunlight is AM1.5G. The sphere is far smaller than the wavelength, and a value for a range is a mean over photon energy.", "The lowest plasmon is taken as the first energy at which ε₁ rises through zero with an ε₂ under 2, or under 5 if that zero is sharp. The strongest peak of energy loss can lie far higher. Over 8 eV ε₁ often grazes zero, so the plasmon can be many eV wide, and another zero could have counted. Its energy hasn't been tested against measurement."], "structure": {"cell": {"a": 4.039, "c": 11.989}, "sites": [["Y", "2a", 0, 0, 0], ["Nb", "4d", 0, 0.5, 0.25], ["Ge", "4e", 0, 0, 0.3971]], "relaxed_in": "r²SCAN", "starting_structure": "a calculated one from the Open Quantum Materials Database"}, "values": {"unscreened_plasma_energy_of_free_electrons_eV": 3.99, "least_unscreened_plasma_energy_over_polarisations_eV": 2.4, "polarisation_of_plasmon_and_onset": "across c", "lowest_plasmon_eV": 17.74, "interband_onset_eV": null, "reflectance_percent": {"450 nm": 50, "550 nm": 53, "633 nm": 54, "650 nm": 54}, "permittivity_at_633_nm": {"ε1": 7.7, "ε2": 25}, "interband_ε2": {"0.5 eV": 20, "0.75 eV": 19, "1 eV": 17, "1.25 eV": 19, "1.5 eV": 22, "2 eV": 25, "3 eV": 17, "5 eV": 10}, "colour_CIELAB": {"L*": 78, "a*": 0, "b*": 3, "C*": 3}, "sunlight_absorbed_by_an_opaque_piece_percent": 47, "daylight_through_a_10_nm_film_percent": 19, "width_of_hyperbolic_range_eV": 0.12, "absorption_of_a_small_sphere_in_water_um2_per_um3": {"400 to 700 nm": 12, "700 to 1350 nm": 4.6}, "mean_interband_ε2_from_800_to_2500_nm": 19}, "ground_state": {"method": "r²SCAN", "program": "dft", "energy_above_hull_meV_per_atom": 57, "magnetic_order": "none"}, "notes_on_the_results": {"notes": ["The free electrons' plasma energy is 3.99 eV (4.6 across c and 2.4 along c). The plasmon is given for light polarised across c, where the crystal conducts best. That polarisation's ε₁ first rises through zero at 0.97 eV, but with an ε₂ of 17 that is too damped to count as a plasmon. The lowest zero that is sharp, or has little loss, is the plasmon at 17.74 eV.", "Up to 8 eV, the mean ε₂ of the transitions between bands has local peaks of 25 at 1.9 eV and 10 at 6.6 eV. For light polarised across c, the ε₂ of the transitions between bands is already over 1 at 0.3 eV, the lowest energy that is looked at, so no onset is given. A clear window, in which it stays under 1 just above the plasmon, is looked for only where the plasmon lies under 5 eV.", "The absorption of a small sphere of it in water has no strong, clear peak between 0.5 and 5 eV, but rises to 46 μm² per μm³ by 5 eV. The sphere's plasmon needs ε₁ near −3.5 and a small ε₂.", "From 0.48 eV to 0.60 eV the crystal is hyperbolic: ε₁ is negative for one polarisation and positive for another, and in both larger in size than ε₂. The loss matters least at 0.52 eV, where ε is −55 + 33i across c and 26 + 23i along c. Its lower end is set by the positive ε₁, and just beyond it ε is 21 + 21i along c. Its upper end is set by the positive ε₁, and just beyond it ε is 28 + 29i along c."]}, "run_times": {"this_property": ["r²SCAN single point with independent-particle optics (5 atoms, 800 k-points, 400-point k-mesh for the optics, 77 bands, k·p interpolation between the k-points): 35 s on 4 vCPUs (AMD EPYC)."]}}